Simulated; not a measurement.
{"formula": "CaPb2As2O6", "space_group": "C2/m", "property": "orbital make-up of the electronic states", "method": {"name": "r²SCAN, with Löwdin's projections of the states", "program": "our DFT code", "known_error": "In our tests on 61 crystals, our DFT code and VASP agreed within 0.05 eV on a centre and 1 point on a share nine times in ten, but another choice of orbitals often changes a share by 10 to 60% of itself, and typically moves a centre by 0.1 eV, or by 0.3 for an early metal's d and 0.7 for a metal's p."}, "notes": ["Our DFT code projects the states on free atoms' orbitals, made orthogonal by Löwdin's method, and our own script averages over energy, so counts and shares are approximate.", "A shell's centre is the mean energy of the middle 80% of its filled states, over all its element's atoms, and its marks are the means around their 10% and 90% points. Its count includes its share of the bonds, so a formally empty shell has one too.", "What a shell has below the lowest energy that is counted, as in the 2s bands of N, O and F, is left out, so its count can be short.", "Energies are from the valence-band top, and states are counted down to −12 eV, or −17 for Pb 6s and As 4s. A shell may have gaps between its marks, so its centre is a mean and needn't be a level. Weight in a distant band can pull a mark far out, and the centre too.", "The shares of the highest filled and the lowest empty state are means over any states that are degenerate with them. Those within 0.3 eV can differ, since a flatter band nearby can outweigh that state.", "The rest of the states lies in shells that aren't named, such as most elements' outer s, or in no orbital, as between the atoms. Most metals' empty p shells aren't projected on, so their neighbours' counts and shares take in part of that weight.", "The empty d shell of Ca is projected on for the shares, and not for the counts.", "The d shell of Ca is wide enough to take in part of the neighbours' states, so its weight in the filled states can be too high.", "These states are calculated without spin–orbit coupling, which would split Pb 6p.", "The remaining notes are on the crystal's structure and ground state.", "The gap in r²SCAN is typically 20 to 30% too narrow, by our tests.", "With spin–orbit coupling a gap in r²SCAN is usually too narrow, so it needn't be nearer the real one than the gap without."], "values": {"filled_shells": {"Pb 6s": {"electrons_per_atom": 1.8, "centre_eV": -6.59, "lower_mark_eV": -9.1, "upper_mark_eV": -1.6}, "Pb 6p": {"electrons_per_atom": 1.1, "centre_eV": -3.77, "lower_mark_eV": -6.9, "upper_mark_eV": -1.2}, "As 4s": {"electrons_per_atom": 1.2, "centre_eV": -7.75, "lower_mark_eV": -10.1, "upper_mark_eV": -0.8}, "As 4p": {"electrons_per_atom": 1.8, "centre_eV": -4.37, "lower_mark_eV": -6.3, "upper_mark_eV": -0.9}, "O 2p": {"electrons_per_atom": 5.0, "centre_eV": -3.43, "lower_mark_eV": -6.7, "upper_mark_eV": -1.6}}, "shares_within_0.3_eV_of_the_valence_band_top_percent": {"O 2p": 52, "As 4p": 17, "As 4s": 15, "Pb 6s": 11, "Pb 6p": 3, "the rest": 2}, "shares_within_0.3_eV_of_the_conduction_band_bottom_percent": {"Pb 6p": 63, "O 2p": 10, "Pb 6s": 7, "As 4p": 5, "Ca 3d": 2, "As 4s": 2, "the rest": 12}, "shares_of_the_highest_filled_state_percent": {"O 2p": 49, "As 4p": 20, "As 4s": 15, "Pb 6s": 12, "Pb 6p": 2, "the rest": 2}, "shares_of_the_lowest_empty_state_percent": {"Pb 6p": 65, "As 4p": 7, "O 2p": 7, "Pb 6s": 6, "Ca 3d": 2, "the rest": 14}}, "structure": {"cell": {"a": 10.545, "b": 5.602, "c": 7.822, "beta": 129.24}, "sites": [["Ca", "2a", 0, 0, 0], ["Pb", "4i", 0.3997, 0, 0.5924], ["As", "4i", 0.2646, 0, 0.8667], ["O", "4i", 0.0646, 0, 0.7612], ["O", "8j", 0.2124, 0.2662, 0.2707]], "relaxed_in": "r²SCAN", "starting_structure": "a calculated one from the Alexandria database"}, "ground_state": {"method": "r²SCAN", "program": "our DFT code", "energy_above_hull_meV_per_atom": 30, "magnetic_order": "none"}, "run_times": {"this_property": ["Our DFT code, r²SCAN single point with density of states, 2 runs (11 atoms, 6×6×6 k-mesh, 12×12×12 k-mesh for the density of states): 49 to 55 s each on 16 vCPUs (Intel Xeon).", "Of these, the runs added for the analysis of the shells (methods run: r²SCAN) used 15 vCPU-minutes.", "Of these, the runs added for the analysis of the band edges (methods run: r²SCAN) used 13 vCPU-minutes.", "A calculation may also rest on runs that weren't added for it."]}}